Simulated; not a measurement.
{"material": "amorphous SiO₂/largely crystalline HfO₂ with an oxide layer of 75% Sr and 25% Ti", "family": "dipole layers between amorphous silica and largely crystalline hafnia", "design": {"dopant": "Ti", "codopant": "Sr", "share": 75}, "added_cations_1e14_per_cm2": {"Sr": 5.44, "Ti": 1.81}, "method": "Learned potentials made this structure. NEP89 quenched the two films, and PET-MAD relaxed them, and then, with every mass set to 25 u, melted the middle of the stack at 5000 K, held it at 3200 K for 4.5 ps, cooled it to 1400 K in 9 ps and then to 100 K, and relaxed it. r²SCAN at 500 eV (PAW, Γ point, dipole correction) then relaxed it for up to 12 steps, towards 0.12 eV/Å. Atoms tagged 0 stayed where the potentials put them, and those tagged 2 moved as one body. The undoped stacks' and crystalline oxides' values were calculated beforehand in the DFT code, with the same PAW files. A threshold shift is the vacuum step of a blank, which is the same stack with a layer of HfO₂, less this stack's.", "check_against_measurements": "This method missed its check: for six elements, differences between mean shifts were 0.32 V off, where 0.25 was allowed and predicting no change gives 0.44. That supports a large change's direction, and not its size. The other quantities are unchecked. Measured with Sr alone, in other stacks: the most negative of five caps of unknown dose (Kirsch et al., Applied Physics Letters, 2008), whose shifts were 0.25 to 0.6 V in size (Sivasubramani et al., VLSI Symposium 2007). Measured with Ti alone, in other stacks: about +0.25 V for 1 nm of its oxide (Maeng et al., Applied Physics Letters 96, 082905, 2010).", "limits": "There is no silicon channel, gate metal or fixed charge, and the layer was put at the interface by hand. The potentials have no explicit long-range electrostatics. PET-MAD's energies favour large dipoles more than r²SCAN's do, so it probably exaggerates differences between layers. The slab's free faces can set its gap. The melt's height is fixed by an assumed volume for each oxide, which the added thickness mostly repeats.", "note": "This is one small glass. Its step scatters from glass to glass by 0.6 to 1.2 V, depending on the layer, so only the mean of many is a prediction. A state's shares are as the DFT code divides it among the atoms, and another division would give other shares.", "zero_of_the_shifts": "The blank only adds HfO₂ to HfO₂, which should shift nothing, yet its vacuum step lies 0.26 ± 0.05 V from that of the stack with no layer, for an unknown cause. So the zero of these shifts is unsure by about that much, and those from the blank were mostly more negative than the measured ones.", "threshold_shift_of_all_cells_V": {"mean": -0.927, "standard_error": 0.08, "cells": 128, "mean_from_the_stack_with_no_layer": -0.662}, "r2SCAN": {"vacuum_step_hafnia_less_silica_eV": -0.569, "slab_gap_eV": 3.576, "highest_filled_state_shares": {"O": 0.95, "Si": 0.01, "Hf": 0.03, "Sr": 0.01, "Ti": 0.0}, "lowest_empty_state_shares": {"O": 0.21, "Si": 0.01, "Hf": 0.01, "Sr": 0.01, "Ti": 0.76}, "threshold_shift_V": -1.111, "largest_force_left_eV_per_angstrom": 0.076, "dopants": {"Sr": {"effective_coordination_number": 5.06, "oxygen_bond_angstrom": 2.518, "share_of_its_oxygens_on_Si": 0.5, "share_of_its_oxygens_on_Hf": 0.62}, "Ti": {"effective_coordination_number": 3.89, "oxygen_bond_angstrom": 1.851, "share_of_its_oxygens_on_Si": 0.56, "share_of_its_oxygens_on_Hf": 0.33}}, "Si_O_Si_bridges": 41, "oxygens_on_one_Si": 14, "O_O_bonds": 0}, "structure_from_the_learned_potentials": {"cell_angstrom": [10.5, 10.5, 29.0], "elements": "O O Si O O Si O Si Si O O O Si O O O O O O O O O O Si O O O O O Si Si O Si Si O O O O Si O O O O Si Si O Si Si Si O O Si Si O Si O O O Si O O O Si O Si O O Si O O O Si O O Hf O O O Hf O Hf O O O O O O Hf O O Hf O O O O O Hf O Hf O Hf O Hf O Hf Hf O Hf Hf Hf O Hf O O Hf O O Hf O Hf O Hf O O O O O O O O Hf Hf O Hf O O O O Hf O Hf O O O O O O Sr O Sr Sr Ti O Ti O Sr O O Sr Sr O O", "tags": "101110010000011110111100011001100101111000100010100000101101001000011010121221211211122112111121122211222212222121212122112212211112111222211212111111111111111111", "positions_angstrom": [[6.886, 7.511, 11.539], [4.267, 9.809, 8.774], [2.181, 2.769, 10.481], [10.274, 2.881, 13.926], [0.948, 2.581, 11.51], [1.011, 0.326, 6.727], [6.202, 9.382, 6.854], [8.061, 0.257, 12.029], [4.406, 6.244, 7.196], [1.91, 1.123, 5.625], [3.037, 5.492, 7.586], [6.726, 3.792, 5.166], [10.164, 8.204, 6.614], [1.193, 6.705, 9.906], [9.513, 0.951, 12.331], [1.739, 6.941, 14.897], [8.901, 3.386, 11.535], [7.624, 4.59, 7.584], [2.389, 9.104, 10.363], [7.358, 10.196, 13.351], [2.083, 5.26, 12.815], [2.714, 1.268, 10.036], [8.337, 10.475, 7.844], [10.288, 6.881, 9.156], [7.386, 8.302, 8.893], [1.726, 3.738, 9.256], [8.376, 9.594, 10.935], [5.408, 3.419, 7.448], [9.9, 5.67, 8.15], [2.111, 7.601, 10.886], [5.67, 6.811, 16.109], [10.489, 1.35, 7.432], [3.357, 1.663, 6.152], [1.22, 6.505, 13.425], [8.288, 2.269, 6.512], [10.21, 6.025, 13.789], [4.781, 5.216, 12.725], [4.246, 0.594, 16.248], [7.863, 8.13, 10.445], [9.252, 4.658, 5.662], [2.946, 2.609, 7.433], [0.332, 9.541, 6.001], [3.429, 6.635, 11.07], [2.288, 4.052, 7.761], [7.985, 3.82, 6.194], [8.599, 2.178, 9.148], [7.818, 2.702, 10.454], [4.647, 9.438, 7.233], [2.796, 10.297, 9.311], [0.233, 6.815, 5.979], [1.908, 10.267, 7.951], [6.268, 4.406, 8.437], [8.918, 1.454, 7.751], [4.84, 5.424, 5.83], [3.406, 5.184, 11.874], [10.433, 8.205, 8.228], [1.385, 7.729, 12.346], [6.694, 3.805, 9.92], [7.622, 9.087, 7.508], [9.155, 7.067, 10.324], [4.16, 0.255, 6.38], [5.475, 5.844, 8.404], [10.084, 2.467, 12.382], [4.175, 7.852, 6.986], [10.364, 5.351, 6.618], [8.543, 8.26, 6.455], [1.026, 4.237, 6.76], [3.578, 1.178, 14.9], [6.026, 6.611, 17.741], [4.233, 2.712, 5.236], [7.176, 1.446, 11.256], [5.255, 3.833, 5.851], [2.885, 7.83, 20.034], [6.709, 0.784, 23.774], [6.728, 2.447, 19.662], [6.712, 4.283, 23.784], [1.458, 0.782, 23.774], [8.102, 0.813, 19.707], [2.753, 9.524, 23.405], [0.381, 9.523, 18.173], [6.838, 6.192, 19.674], [9.479, 2.531, 22.015], [5.569, 0.78, 20.16], [0.368, 2.481, 18.094], [5.987, 4.354, 20.054], [9.15, 7.783, 23.826], [6.757, 6.03, 21.822], [4.278, 0.733, 18.315], [8.538, 5.828, 18.703], [6.754, 9.533, 21.817], [1.894, 6.012, 19.67], [0.339, 0.776, 20.121], [3.034, 9.472, 18.08], [5.535, 7.732, 20.134], [6.758, 2.54, 21.82], [0.546, 5.963, 18.02], [9.768, 4.238, 18.43], [1.506, 6.028, 21.822], [2.756, 2.527, 23.408], [6.71, 7.784, 23.775], [6.994, 9.601, 19.645], [5.678, 2.283, 17.971], [8.005, 9.53, 23.4], [4.226, 9.526, 22.015], [0.092, 0.781, 22.3], [8.006, 2.529, 23.404], [1.929, 1.416, 15.233], [8.006, 6.03, 23.407], [2.754, 6.025, 23.409], [0.091, 7.78, 22.301], [3.899, 7.777, 23.832], [0.214, 5.851, 15.922], [3.904, 4.276, 23.834], [9.499, 1.202, 16.327], [5.34, 7.778, 22.304], [0.342, 7.725, 20.11], [4.228, 6.028, 22.021], [9.66, 0.697, 18.353], [1.457, 7.777, 23.777], [0.094, 4.281, 22.305], [1.493, 4.09, 15.913], [1.747, 9.526, 19.732], [9.15, 0.778, 23.825], [9.477, 9.532, 22.009], [3.182, 6.273, 18.113], [3.898, 0.772, 23.827], [1.508, 2.537, 21.821], [4.42, 7.834, 16.207], [0.258, 4.28, 20.174], [2.916, 0.688, 20.002], [4.277, 7.898, 18.444], [5.345, 4.28, 22.308], [2.788, 4.211, 19.745], [1.81, 2.437, 19.657], [4.26, 2.654, 14.574], [4.23, 2.53, 22.021], [1.504, 9.528, 21.818], [9.154, 4.278, 23.828], [5.34, 0.778, 22.302], [8.068, 7.887, 19.928], [9.567, 7.766, 18.499], [1.461, 4.28, 23.782], [8.387, 9.477, 17.993], [9.478, 6.03, 22.018], [3.351, 3.717, 11.155], [9.661, 7.485, 16.428], [6.898, 3.833, 13.99], [2.392, 9.16, 15.785], [5.214, 5.268, 15.658], [5.398, 8.747, 13.24], [8.04, 5.647, 12.695], [5.216, 4.161, 14.169], [9.482, 4.29, 16.33], [0.556, 2.582, 15.667], [2.89, 2.131, 17.999], [3.859, 4.13, 17.433], [5.633, 9.552, 18.21], [8.231, 3.011, 18.476], [8.28, 9.279, 15.553], [7.564, 2.737, 16.123], [3.688, 10.462, 13.848], [6.73, 7.383, 15.03]]}, "structure_after_r2SCAN": {"cell_angstrom": [10.5, 10.5, 29.0], "elements": "O O Si O O Si O Si Si O O O Si O O O O O O O O O O Si O O O O O Si Si O Si Si O O O O Si O O O O Si Si O Si Si Si O O Si Si O Si O O O Si O O O Si O Si O O Si O O O Si O O Hf O O O Hf O Hf O O O O O O Hf O O Hf O O O O O Hf O Hf O Hf O Hf O Hf Hf O Hf Hf Hf O Hf O O Hf O O Hf O Hf O Hf O O O O O O O O Hf Hf O Hf O O O O Hf O Hf O O O O O O Sr O Sr Sr Ti O Ti O Sr O O Sr Sr O O", "tags": "101110010000011110111100011001100101111000100010100000101101001000011010121221211211122112111121122211222212222121212122112212211112111222211212111111111111111111", "positions_angstrom": [[6.911, 7.56, 11.523], [4.267, 9.809, 8.774], [2.241, 2.775, 10.424], [10.295, 2.841, 13.843], [1.056, 2.628, 11.501], [1.011, 0.326, 6.727], [6.202, 9.382, 6.854], [8.121, 0.3, 11.948], [4.406, 6.244, 7.196], [1.91, 1.123, 5.625], [3.037, 5.492, 7.586], [6.726, 3.792, 5.166], [10.164, 8.204, 6.614], [1.215, 6.666, 9.844], [9.597, 0.969, 12.161], [1.936, 6.82, 14.694], [8.977, 3.42, 11.462], [7.624, 4.59, 7.584], [2.372, 9.089, 10.282], [7.456, 10.244, 13.288], [2.288, 5.207, 12.592], [2.738, 1.266, 10.0], [8.337, 10.475, 7.844], [10.288, 6.881, 9.156], [7.386, 8.302, 8.893], [1.688, 3.729, 9.229], [8.413, 9.629, 10.859], [5.408, 3.419, 7.448], [9.9, 5.67, 8.15], [2.196, 7.566, 10.752], [5.85, 6.7, 15.744], [10.489, 1.35, 7.432], [3.357, 1.663, 6.152], [1.398, 6.408, 13.228], [8.288, 2.269, 6.512], [10.391, 5.923, 13.551], [4.981, 5.201, 12.429], [4.415, 0.5, 15.856], [7.889, 8.155, 10.431], [9.252, 4.658, 5.662], [2.946, 2.609, 7.433], [0.332, 9.541, 6.001], [3.534, 6.619, 10.817], [2.288, 4.052, 7.761], [7.985, 3.82, 6.194], [8.599, 2.178, 9.148], [7.845, 2.742, 10.448], [4.647, 9.438, 7.233], [2.801, 10.301, 9.296], [0.233, 6.815, 5.979], [1.908, 10.267, 7.951], [6.268, 4.406, 8.437], [8.918, 1.454, 7.751], [4.84, 5.424, 5.83], [3.586, 5.176, 11.623], [10.433, 8.205, 8.228], [1.547, 7.692, 12.238], [6.707, 3.824, 9.911], [7.622, 9.087, 7.508], [9.176, 7.088, 10.327], [4.16, 0.255, 6.38], [5.475, 5.844, 8.404], [10.148, 2.49, 12.295], [4.175, 7.852, 6.986], [10.364, 5.351, 6.618], [8.543, 8.26, 6.455], [1.026, 4.237, 6.76], [3.659, 1.094, 14.559], [6.159, 6.492, 17.378], [4.233, 2.712, 5.236], [7.196, 1.488, 11.24], [5.255, 3.833, 5.851], [3.088, 7.767, 19.662], [6.892, 0.693, 23.398], [6.923, 2.322, 19.298], [6.895, 4.192, 23.407], [1.64, 0.691, 23.398], [8.27, 0.677, 19.412], [2.936, 9.433, 23.029], [0.557, 9.432, 17.814], [6.999, 6.094, 19.322], [9.662, 2.44, 21.638], [5.737, 0.688, 19.772], [0.587, 2.394, 17.668], [6.162, 4.242, 19.649], [9.333, 7.692, 23.45], [6.94, 5.939, 21.446], [4.471, 0.65, 17.918], [8.685, 5.698, 18.361], [6.937, 9.442, 21.44], [2.088, 5.949, 19.314], [0.534, 0.72, 19.741], [3.211, 9.401, 17.695], [5.71, 7.647, 19.748], [6.941, 2.449, 21.444], [0.696, 5.871, 17.732], [9.923, 4.131, 18.115], [1.688, 5.937, 21.446], [2.939, 2.436, 23.032], [6.892, 7.694, 23.399], [7.152, 9.483, 19.289], [5.93, 2.155, 17.568], [8.188, 9.439, 23.024], [4.408, 9.435, 21.638], [0.274, 0.69, 21.924], [8.189, 2.438, 23.028], [2.043, 1.309, 14.987], [8.189, 5.939, 23.031], [2.937, 5.934, 23.033], [0.274, 7.689, 21.925], [4.082, 7.686, 23.456], [0.415, 5.742, 15.67], [4.087, 4.185, 23.458], [9.638, 1.026, 16.034], [5.523, 7.687, 21.928], [0.54, 7.642, 19.752], [4.411, 5.937, 21.645], [9.806, 0.606, 18.039], [1.64, 7.686, 23.401], [0.277, 4.19, 21.928], [1.695, 4.018, 15.655], [1.934, 9.456, 19.359], [9.333, 0.687, 23.449], [9.66, 9.441, 21.632], [3.325, 6.224, 17.714], [4.081, 0.681, 23.451], [1.691, 2.446, 21.445], [4.649, 7.79, 15.758], [0.459, 4.146, 19.811], [3.102, 0.61, 19.61], [4.449, 7.828, 18.059], [5.528, 4.189, 21.932], [2.988, 4.157, 19.41], [2.016, 2.37, 19.285], [4.312, 2.561, 14.179], [4.413, 2.439, 21.644], [1.687, 9.437, 21.442], [9.336, 4.188, 23.452], [5.522, 0.687, 21.926], [8.242, 7.768, 19.585], [9.743, 7.661, 18.18], [1.644, 4.189, 23.406], [8.564, 9.37, 17.686], [9.661, 5.939, 21.642], [3.511, 3.698, 10.924], [9.86, 7.4, 16.12], [6.993, 3.695, 13.69], [2.44, 9.099, 15.466], [5.332, 5.181, 15.297], [5.482, 8.767, 13.211], [8.076, 5.73, 12.712], [5.316, 4.044, 13.835], [9.653, 4.203, 16.052], [0.745, 2.516, 15.523], [3.14, 2.114, 17.648], [4.21, 4.095, 17.233], [5.816, 9.458, 17.821], [8.483, 2.801, 18.148], [8.521, 9.212, 15.28], [7.798, 2.57, 15.721], [3.691, 10.389, 13.499], [6.996, 7.191, 14.718]]}, "run_times": ["melt and quench of 2 cells with the learned potential PET-MAD, 64 runs (162 atoms): 2,042 to 5,028 s each on 4 vCPUs (AMD EPYC, Intel Xeon).", "r²SCAN relaxation, 128 runs (162 atoms): 118 to 1,230 s each on 16 vCPUs (AMD EPYC, Intel Xeon).", "HSE06 single point, 4 runs (162 atoms): 370 to 527 s each on 16 vCPUs (AMD EPYC)."]}